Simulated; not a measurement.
{"formula": "FeCO3", "space_group": "C2/c", "property": "band gap and magnetic moments under pressure", "method": {"name": "r²SCAN+U (U = 2.5 eV on Fe), from cells of slightly less and more volume with the shape and atoms relaxed, at 0 K", "program": "dft", "known_error": "In our tests of r²SCAN on nine mostly stiff crystals without moments, the gap's dE/d ln V was on average 1.0 eV from the measured one and its dE/dP 7 meV per GPa, though a soft crystal's error per GPa can be many times that, and those tests say nothing of a magnet's slopes."}, "notes": ["The remaining notes are on the crystal's structure and ground state.", "In our tests on oxides, the gap in r²SCAN with a U missed measured ones by 0.5 eV on average, and was about as often too wide as too narrow.", "r²SCAN+U can choose the wrong magnetic order, or give one to a crystal that really has none.", "With a U, an order of the d orbitals can distort a crystal far more than it really does."], "caution": "Some of these results are doubtful; see the notes after them.", "structure": {"cell": {"a": 8.058, "b": 4.747, "c": 5.788, "beta": 117.78}, "sites": [["Fe", "4c", 0.25, 0.25, 0], ["C", "4e", 0, 0.2476, 0.25], ["O", "4e", 0, 0.9765, 0.25], ["O", "8f", 0.1376, 0.3827, 0.2484]], "relaxed_in": "r²SCAN+U (U = 2.5 eV on Fe)", "starting_structure": "a measured one from the Crystallography Open Database"}, "values": {"gap_slope_with_pressure_meV_per_GPa": null, "gap_slope_with_log_volume_eV": null, "least_direct_gap_slope_with_log_volume_eV": null, "log_moment_slope_with_log_volume": null, "hydrostatic_bulk_modulus_GPa": null}, "measured": ["The measured bulk modulus is 117 GPa, at room temperature (quoted by Zhang and Reeder, American Mineralogist, 1999).", "Crystals usually soften as they warm, so a modulus that is measured at room temperature tends to lie below the true one at 0 K."], "ground_state": {"method": "r²SCAN+U", "program": "dft", "energy_above_hull_meV_per_atom": 0, "band_gap_eV": 3.08, "magnetic_order": "antiferromagnetic"}, "notes_on_the_results": {"notes": ["Under pressure the cell has a strain that costs next to nothing, so no slope is given.", "Its elastic constants didn't settle whether the structure is mechanically stable, and these results are for it with its symmetry kept.", "The remaining notes are on the crystal's structure and ground state.", "The crystal's relaxation began in space group R-3c with 10 atoms in the primitive cell, and didn't keep that symmetry."]}, "run_times": {"this_property": ["r²SCAN+U relaxation in a fixed cell, 7 runs (10 atoms, 432 k-points, spin-polarised): from 27 s (2 steps) to 2.9 min (8 steps) on 16 vCPUs (AMD EPYC), summing to 12 min."]}}